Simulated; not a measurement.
{"formula": "Eu3CmV4O16", "space_group": "C222", "property": "effective masses", "method": {"name": "r²SCAN without spin–orbit coupling or phonons, as the bare bands' conductivity masses, averaged over each edge's carriers at 300 K", "program": "The DFT code and BoltzTraP2 26.3.1"}, "notes": ["A carrier's mass is the harmonic mean over directions.", "The distance to the next band is the least at one k-point, among the states within 0.1 eV of the edge.", "A density-of-states mass is that of one band with both spins which would hold as many carriers.", "The moments are held in their order, which a real crystal may have lost at 300 K. Another order, even of nearly the same energy, can halve or double a heavy mass.", "Values are capped at 50 mₑ. A heavier mass is only rough, and the interpolation's noise can make it far too light.", "The calculated cell is nearly 2 copies of a smaller one. That folds the bands, so the next band can be the same one, brought from another wavevector.", "In reality an actinide's 5f bands are much changed by spin–orbit coupling and by correlation, which are left out, so the figures for any edge that is made of them are only a rough guide.", "The remaining notes are on the crystal's structure and ground state.", "Nearly all the compounds of Cm from which the hull is built are copies of like elements' compounds, so a missing competing phase is likelier than usual.", "r²SCAN puts Eu's filled 4f levels too high, which narrows the gap of a compound of divalent Eu or closes it, and its volume can be 5% too small. It also binds trivalent Eu too weakly, by about 0.6 eV for each Eu atom beyond its usual error, in our test against measurement.", "Beside the open 4f shell of trivalent Ce, Eu or Yb, the gap in r²SCAN usually opens at the 4f levels, and was 4 to 8 times too narrow in our tests on five oxides.", "With spin–orbit coupling a gap in r²SCAN is usually too narrow, so it needn't be nearer the real one than the gap without.", "r²SCAN can choose the wrong magnetic order, or give one to a crystal that really has none."], "caution": "Some of these results are doubtful; see the notes after them.", "values": {"electron_mass_mₑ": 47, "electron_masses_by_direction_mₑ": {"along a": 19, "along b": "over 50", "along c": "over 50"}, "electron_density_of_states_mass_mₑ": 17, "effective_density_of_conduction_states_at_300_K_per_cm3": 1.8e+21, "distance_to_the_next_conduction_band_of_its_spin_eV": 0.0, "distance_to_the_conduction_bottom_of_the_other_spin_eV": 2.61, "hole_mass_mₑ": 13, "hole_masses_by_direction_mₑ": {"along a": 4.6, "along b": "over 50", "along c": "over 50"}, "hole_density_of_states_mass_mₑ": 9.9, "effective_density_of_valence_states_at_300_K_per_cm3": 7.8e+20, "distance_to_the_next_valence_band_of_its_spin_eV": 0.0, "distance_to_the_valence_top_of_the_other_spin_eV": 0.72}, "structure": {"cell": {"a": 6.374, "b": 10.275, "c": 10.261}, "sites": [["Eu", "2a", 0, 0, 0], ["Eu", "4k", 0.25, 0.25, 0.249], ["Cm", "2c", 0.5, 0, 0.5], ["V", "2b", 0, 0.5, 0], ["V", "2d", 0, 0, 0.5], ["V", "4k", 0.25, 0.25, 0.7514], ["O", "8l", 0.0796, 0.3402, 0.66], ["O", "8l", 0.0785, 0.1599, 0.842], ["O", "8l", 0.171, 0.4092, 0.0905], ["O", "8l", 0.1699, 0.091, 0.4088]], "relaxed_in": "r²SCAN", "starting_structure": "a guess, made by putting other elements into another crystal's structure, with its cell estimated from like compounds, by learned potentials and a fit to DFT's volumes"}, "ground_state": {"method": "r²SCAN", "program": "dft", "energy_above_hull_meV_per_atom": 0, "magnetic_order": "ferromagnetic"}, "notes_on_the_results": {"notes": ["Spin–orbit coupling, which is left out, takes much of r²SCAN's gap, so the real masses may be far from these, and even several times lighter.", "Electrons: 18.6 mₑ along a, 120 along b and 450 along c, with a harmonic mean of 46.5. Their density-of-states mass, that of one band with both spins which would hold as many carriers as all their valleys do, is 17.0 mₑ. At the edge's own wavevector, the next band of its spin lies 0.04 eV higher. Among the states within 0.1 eV of the edge, that vertical distance falls to zero. The other spin's edge lies about 2.61 eV higher.", "Holes: 4.63 mₑ along a, 63 along b and 180 along c, with a harmonic mean of 12.6. Their density-of-states mass, that of one band with both spins which would hold as many carriers as all their valleys do, is 9.85 mₑ. At the edge's own wavevector, the next band of its spin lies 0.03 eV lower. Among the states within 0.1 eV of the edge, that vertical distance falls to zero. The other spin's edge lies about 0.72 eV lower.", "The gap of these bands, 0.19 eV, is well under HSE06's, 3.08, so their edges may be other states than the real ones, or have other shapes.", "The remaining notes are on the crystal's structure and ground state.", "Its Eu has a moment of about 6 μB, which marks it as trivalent, or nearly so. The real trivalent ion has no moment in its ground state, since its orbital moment, which is left out here, cancels its spin. r²SCAN also puts its one empty majority-spin 4f level at or just above the Fermi level, which closes any real gap or makes it far too narrow."], "on_the_method": {"known_error": "We have no test on magnets or on bands as narrow as its electrons' and holes', whose masses depend strongly on the functional, and whose real carriers often hop as small polarons."}}, "run_times": {"this_property": ["r²SCAN single point with band energies, 7 runs (24 atoms, 144 k-points, spin-polarised): from 4.0 min (bands at 1 k-point) to 16 min (bands at 202 k-points) on 16 vCPUs (Intel Xeon), summing to 69 min.", "BoltzTraP2, band interpolation and Boltzmann transport (24 atoms, 11 bands, 202 irreducible k-points): 5 s on 4 vCPUs (AMD EPYC).", "Together these used 19 vCPU-hours."]}}